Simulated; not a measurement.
{"formula": "C3H7N3O5", "space_group": "C2/c", "property": "band gap", "method": {"name": "HSE06, without phonons or spin–orbit coupling, but for the values that name the coupling", "program": "dft", "known_error": "In our tests on crystals of molecules or rare-gas atoms, HSE06's gap was 2 to 4.6 eV narrower than our G₀W₀'s and 3.8 narrower than one measured band gap, though 0.3 above one edge of absorption."}, "notes": ["HSE06's band edges were sought on its k-mesh, at points where the ground state's bands lie at or near their edges, and where its own levels pointed to a narrower gap. So a place that symmetry doesn't fix is usually taken from those bands, and is only rough.", "Coordinates of k are in the reciprocal axes of the conventional cell."], "structure": {"cell": {"a": 11.787, "b": 6.654, "c": 8.442, "beta": 113.87}, "sites": [["C", "4e", 0, -0.0005, 0.25], ["C", "8f", 0.0753, 0.3121, 0.3993], ["H", "4e", 0, 0.5609, 0.25], ["H", "8f", 0.1298, 0.0226, 0.4978], ["H", "8f", 0.1895, 0.3074, 0.0858], ["H", "8f", 0.2342, 0.3239, 0.7495], ["O", "4e", 0, 0.8158, 0.25], ["O", "8f", 0.141, 0.4061, 0.5295], ["O", "8f", 0.1977, 0.1743, 0.1363], ["N", "4e", 0, 0.4069, 0.25], ["N", "8f", 0.0726, 0.1075, 0.3928]], "relaxed_in": "r²SCAN+rVV10", "starting_structure": "a measured one from the Crystallography Open Database"}, "values": {"band_gap_eV": 6.71, "gap_type": "indirect, but nearly direct", "valence_top_at": "near k = (0.01, 0.49, 0.02)", "conduction_bottom_at": "near k = (0.04, 0.5, −0.2)", "least_direct_gap_eV": 6.72, "least_direct_gap_at": "near k = (0.01, 0.49, 0.09)", "band_gap_with_spin_orbit_eV": 6.71}, "ground_state": {"method": "r²SCAN+rVV10", "program": "dft", "energy_above_hull_meV_per_atom": 24, "band_gap_eV": 5.41, "magnetic_order": "none"}, "notes_on_the_results": {"notes": ["At their nearest, the two edges' k-points lie 0.13 Å⁻¹ apart.", "Spin–orbit coupling doesn't change the gap in r²SCAN on this structure, and so is taken not to change HSE06's.", "The remaining notes are on the crystal's structure and ground state.", "Its volume ends 5% smaller than in the measured structure from which it began. The calculation leaves out thermal and zero-point expansion."]}, "run_times": {"this_property": ["HSE06 single point with band energies (36 atoms, 18 k-points, bands at 5 k-points): 50 s on 16 vCPUs (AMD EPYC).", "r²SCAN single point (36 atoms, 30 k-points): 20 s on 4 vCPUs (Intel Xeon).", "r²SCAN single point (36 atoms, 144 k-points): 9 s on 16 vCPUs (Intel Xeon).", "r²SCAN single point with band energies, 4 runs (36 atoms, 30 k-points): from 5 s (bands at 62 k-points) to 12 s (bands at 90 k-points) on 16 vCPUs, summing to 33 s.", "r²SCAN+SOC single point with band energies (36 atoms, 30 k-points, with a search for the band edges): 5.2 min on 16 vCPUs (Intel Xeon).", "Together these used 1.8 vCPU-hours.", "Of these, the runs added for a study of the band edges with spin–orbit coupling used 95 vCPU-minutes."]}}